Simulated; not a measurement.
{"formula": "SrMgSi2O6", "space_group": "C2/c", "property": "band gap under pressure", "method": {"name": "r²SCAN, from cells of slightly less and more volume with the shape and atoms relaxed, at 0 K", "program": "dft", "known_error": "In our tests of r²SCAN on nine mostly stiff crystals without moments, the gap's dE/d ln V was on average 1.0 eV from the measured one and its dE/dP 7 meV per GPa, though a soft crystal's error per GPa can be many times that."}, "notes": ["The remaining notes are on the crystal's structure and ground state.", "The gap in r²SCAN is typically 20 to 30% too narrow, by our tests."], "caution": "Some of these results are doubtful; see the notes after them.", "structure": {"cell": {"a": 10.059, "b": 10.295, "c": 5.567, "beta": 110.41}, "sites": [["Sr", "4e", 0, 0.1116, 0.25], ["Mg", "4e", 0, 0.7605, 0.25], ["Si", "8f", 0.1983, 0.4199, 0.1828], ["O", "8f", 0.1058, 0.2908, 0.0946], ["O", "8f", 0.1308, 0.1021, 0.7092], ["O", "8f", 0.1625, 0.4868, 0.4246]], "relaxed_in": "r²SCAN", "starting_structure": "a calculated one from the Alexandria database"}, "values": {"gap_slope_with_pressure_meV_per_GPa": null, "gap_slope_with_log_volume_eV": null, "least_direct_gap_slope_with_log_volume_eV": -5.03, "hydrostatic_bulk_modulus_GPa": 74.6}, "ground_state": {"method": "r²SCAN", "program": "dft", "energy_above_hull_meV_per_atom": 114, "band_gap_eV": 5.08, "magnetic_order": "none"}, "notes_on_the_results": {"notes": ["With 2% less and more volume (steps of 0.02 in ln V), and the shape and atoms relaxed, the pressure changes by +1.49 and −1.49 GPa, which is a bulk modulus of 74.6 GPa. Each 1% of volume changes a by 0.75%, b by 0.09% and c by 0.39%, and the angles too.", "The r²SCAN gap changes by +46 meV when squeezed and by −85 meV when stretched. Those make no single slope, as the top of the valence bands moves to another k-point when stretched. The squeezed side alone gives a dE/d ln V of −2.31 eV and the stretched side −4.24, and neither counts as a result.", "The least direct gap changes by +104 meV when squeezed and by −97 meV when stretched, so its dE/d ln V is −5.03 eV and its dE/dP is 67.3 meV per GPa.", "Its elastic constants didn't settle whether the structure is mechanically stable, and these results are for it with its symmetry kept.", "The remaining notes are on the crystal's structure and ground state.", "The crystal lies 114 meV per atom above another structure of this formula, one from our own calculations in space group C2/c too but with its atoms arranged differently."]}, "run_times": {"this_property": ["r²SCAN relaxation in a fixed cell, 9 runs (20 atoms, 144 k-points): from 14 s (3 steps) to 26 s (6 steps) on 16 vCPUs, summing to 2.8 min.", "r²SCAN single point with band energies, 3 runs (20 atoms, 36 k-points): from 7 s (bands at 60 k-points) to 8 s (bands at 61 k-points) on 16 vCPUs (AMD EPYC), summing to 22 s.", "Together these used 50 vCPU-minutes."]}}